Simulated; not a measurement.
{"formula": "Ba2YGeSe5", "space_group": "Cmc2_1", "property": "orbital make-up of the electronic states", "method": {"name": "r²SCAN+rVV10, with Löwdin's projections of the states", "program": "our DFT code", "known_error": "In our tests on 61 crystals, our DFT code and VASP agreed within 0.05 eV on a centre and 1 point on a share nine times in ten, but another choice of orbitals often changes a share by 10 to 60% of itself, and typically moves a centre by 0.1 eV, or by 0.3 for an early metal's d and 0.7 for a metal's p."}, "notes": ["Our DFT code projects the states on free atoms' orbitals, made orthogonal by Löwdin's method, and our own script averages over energy, so counts and shares are approximate.", "A shell's centre is the mean energy of the middle 80% of its filled states, over all its element's atoms, and its marks are the means around their 10% and 90% points. Its count includes its share of the bonds, so a formally empty shell has one too.", "Energies are from the Fermi level, and states are counted down to −17 eV. A shell may have gaps between its marks, so its centre is a mean and needn't be a level. Weight in a distant band can pull a mark far out, and the centre too.", "Densities of states are of both spins, and are converged to about 5%, except beside narrow peaks and in dips. Those at the Fermi level are averaged over about 0.1 eV, so beside a steep edge they take in its tail.", "The rest of the states lies in shells that aren't named, such as most elements' outer s, or in no orbital, as between the atoms. Most metals' empty p shells aren't projected on, so their neighbours' counts and shares take in part of that weight.", "The empty d shell of Ba is projected on for the shares, and not for the counts.", "The d shells of Ba and Y are wide enough to take in part of the neighbours' states, so their weight in the filled states and at the Fermi level can be too high.", "These states are calculated without spin–orbit coupling, which would split Ba 5p and Se 4p."], "values": {"filled_shells": {"Ba 5p": {"electrons_per_atom": 6.0, "centre_eV": -13.59, "lower_mark_eV": -14.2, "upper_mark_eV": -12.6}, "Y 4d": {"electrons_per_atom": 1.7, "centre_eV": null, "lower_mark_eV": null, "upper_mark_eV": -2.2}, "Ge 4s": {"electrons_per_atom": 1.5, "centre_eV": -8.97, "lower_mark_eV": -14.8, "upper_mark_eV": -1.6}, "Ge 4p": {"electrons_per_atom": 2.2, "centre_eV": null, "lower_mark_eV": null, "upper_mark_eV": -2.2}, "Se 4p": {"electrons_per_atom": 4.9, "centre_eV": -3.04, "lower_mark_eV": -5.2, "upper_mark_eV": -1.9}}, "states_at_the_fermi_level_per_eV_per_atom": 0.045, "mean_states_per_eV_per_atom_in_ranges_from_the_fermi_level": {"−1.5 to 0 eV": 0.069, "−0.3 to 0 eV": 0.044, "0 to 0.3 eV": 0.049, "0 to 1.5 eV": 0.12}, "shares_at_the_fermi_level_percent": {"Se 4p": 44, "Ge 4s": 27, "Ge 4p": 13, "Y 4d": 5, "Ba 5d": 4, "the rest": 7}, "states_at_the_fermi_level_per_eV_per_atom_of_its_element": {"Ba 5d": 0.008, "Y 4d": 0.019, "Ge 4s": 0.11, "Ge 4p": 0.052, "Se 4p": 0.036}}, "structure": {"cell": {"a": 4.461, "b": 18.39, "c": 12.926}, "sites": [["Ba", "4a", 0, 0.1202, 0], ["Ba", "4a", 0, 0.1256, 0.3593], ["Y", "4a", 0, 0.2033, 0.6617], ["Ge", "4a", 0, 0.4453, 0.2525], ["Se", "4a", 0, 0.0407, 0.671], ["Se", "4a", 0, 0.3001, 0.0223], ["Se", "4a", 0, 0.3157, 0.3137], ["Se", "4a", 0, 0.3516, 0.6787], ["Se", "4a", 0, 0.5014, 0.4189]], "relaxed_in": "r²SCAN+rVV10", "starting_structure": "a calculated one from the Alexandria database"}, "ground_state": {"method": "r²SCAN+rVV10", "program": "our DFT code", "energy_above_hull_meV_per_atom": 40, "magnetic_order": "none"}, "notes_on_the_results": {"notes": ["Part of Y 4d lies far down, among the s bands, which pull its lower mark down to −12.6 eV, and can pull its centre too, which comes out at −4.08 eV, so neither is given as a value.", "Part of Ge 4p lies far down, among the s bands, which pull its lower mark down to −14.0 eV, and can pull its centre too, which comes out at −6.02 eV, so neither is given as a value.", "Within 1.5 eV of the Fermi level the density of states, per eV and atom and averaged over about 0.1 eV, is highest (0.20) at +1.35 eV. Within 1.5 eV of the Fermi level it is lowest (0.044) at −0.20 eV."]}, "run_times": {"this_property": ["Our DFT code, r²SCAN+rVV10 single point with density of states, 2 runs (18 atoms, 192 k-points, 1,125-point k-mesh for the density of states): 4.5 min each on 16 vCPUs (AMD EPYC).", "Of these, the runs added for the analysis of the shells (methods run: r²SCAN+rVV10) used 72 vCPU-minutes.", "Of these, the runs added for the analysis of the Fermi level (methods run: r²SCAN+rVV10) used 72 vCPU-minutes.", "A calculation may also rest on runs that weren't added for it."]}}